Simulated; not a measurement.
{"formula": "Sr6AmO8", "space_group": "Fm-3m", "property": "Bader charges", "method": {"name": "r²SCAN, with Bader's analysis of the density", "program": "our DFT code", "known_error": "In our tests on over 100 crystals, our DFT code's and VASP's mean charges of an element differed by 0.01 e in the median, and by about 0.3 e at most, in perchlorates, where our DFT code's match a calculation with all the electrons."}, "notes": ["Sites are numbered by element in the order of the structure's list, and are given only where an element's atoms differ by 0.05 e or more.", "A range is over the atoms of one site, which the magnetic order or its distortion makes unlike.", "A Bader charge is not an oxidation state: in a salt it's usually smaller, and in an alloy it also counts how the atoms share the space.", "Our own script averages the atoms' charges, and gives any maximum of the density on a bond between two like atoms of a non-metal or metalloid to those atoms.", "The values leave out spin–orbit coupling.", "The remaining notes are on the crystal's structure and ground state.", "Nearly all the compounds of Am from which the hull is built are copies of like elements' compounds, so a missing competing phase is likelier than usual.", "A partly filled 5f shell has several states in r²SCAN, and a calculation can end in one that is up to 0.1 eV per atom above the lowest, with another gap and another ranking of the magnetic orders. In our tests against measurement, r²SCAN bound trivalent americium too weakly, by about 0.8 eV for each Am atom, and tetravalent by 0.4. So it can make americium divalent where it really isn't.", "r²SCAN puts the filled 5f levels of americium too high and the empty ones too low, so the real gap may be much wider than r²SCAN's, as it was by 1.5 to 2 eV in our tests of three dioxides.", "r²SCAN can choose the wrong magnetic order, or give one to a crystal that really has none."], "caution": "The crystal's structure or ground state is in some doubt; see the notes after the results.", "structure": {"cell": {"a": 10.257}, "sites": [["Sr", "24d", 0, 0.25, 0.25], ["Am", "4a", 0, 0, 0], ["O", "8c", 0.25, 0.25, 0.25], ["O", "24e", 0.2186, 0, 0]], "relaxed_in": "r²SCAN", "starting_structure": "a guess, made by putting other elements into another crystal's structure, with its cell estimated from like compounds, by learned potentials and a fit to DFT's volumes"}, "values": {"mean_charges_e": {"Sr": 1.56, "Am": 2.2, "O": -1.44}, "charges_of_unlike_sites_e": {"O1": -1.53, "O2": {"from": -1.45, "to": -1.39}}, "mean_basin_volumes_Å3": {"Sr": 17.6, "Am": 15.7, "O": 18.2}}, "ground_state": {"method": "r²SCAN", "program": "our DFT code", "energy_above_hull_meV_per_atom": 39, "magnetic_order": "ferromagnetic"}, "notes_on_the_results": {"notes": ["The remaining notes are on the crystal's structure and ground state.", "The ground state's moments on americium are the spins alone, without the orbital moments that spin–orbit coupling brings. The real moments on americium, and their order, may be quite different, or they may vanish.", "A distortion to a lower symmetry strains the crystal by up to 0.7% and shifts atoms by up to 0.05 Å, which is averaged out in the structure that is given."]}, "run_times": {"this_property": ["Our DFT code, r²SCAN single point with Bader charges (15 atoms, 5×5×5 k-mesh, spin-polarised): 43 s on 4 vCPUs (Intel Xeon)."]}}